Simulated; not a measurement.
{"material": "amorphous SiO₂/largely crystalline HfO₂ with an oxide layer of 75% Sn and 25% Na", "family": "dipole layers between amorphous silica and largely crystalline hafnia", "design": {"dopant": "Na", "codopant": "Sn", "share": 75}, "added_cations_1e14_per_cm2": {"Na": 1.81, "Sn": 5.44}, "method": "Learned potentials made this structure. NEP89 quenched the two films, and PET-MAD relaxed them, and then, with every mass set to 25 u, melted the middle of the stack at 5000 K, held it at 3200 K for 4.5 ps, cooled it to 1400 K in 9 ps and then to 100 K, and relaxed it. r²SCAN at 500 eV (PAW, Γ point, dipole correction) then relaxed it for up to 12 steps, towards 0.12 eV/Å. Atoms tagged 0 stayed where the potentials put them, and those tagged 2 moved as one body. The undoped stacks' and crystalline oxides' values were calculated beforehand in the DFT code, with the same PAW files. A threshold shift is the vacuum step of a blank, which is the same stack with a layer of HfO₂, less this stack's.", "check_against_measurements": "This method missed its check: for six elements, differences between mean shifts were 0.32 V off, where 0.25 was allowed and predicting no change gives 0.44. That supports a large change's direction, and not its size. The other quantities are unchecked. No measured shift was compared for Na. No measured shift was compared for Sn.", "limits": "There is no silicon channel, gate metal or fixed charge, and the layer was put at the interface by hand. The potentials have no explicit long-range electrostatics. PET-MAD's energies favour large dipoles more than r²SCAN's do, so it probably exaggerates differences between layers. The slab's free faces can set its gap. The melt's height is fixed by an assumed volume for each oxide, which the added thickness mostly repeats.", "note": "This is one small glass. Its step scatters from glass to glass by 0.6 to 1.2 V, depending on the layer, so only the mean of many is a prediction. A state's shares are as the DFT code divides it among the atoms, and another division would give other shares.", "zero_of_the_shifts": "The blank only adds HfO₂ to HfO₂, which should shift nothing, yet its vacuum step lies 0.26 ± 0.05 V from that of the stack with no layer, for an unknown cause. So the zero of these shifts is unsure by about that much, and those from the blank were mostly more negative than the measured ones.", "threshold_shift_of_all_cells_V": {"mean": -0.454, "standard_error": 0.077, "cells": 123, "mean_from_the_stack_with_no_layer": -0.196}, "r2SCAN": {"vacuum_step_hafnia_less_silica_eV": -1.013, "slab_gap_eV": 3.393, "highest_filled_state_shares": {"O": 0.94, "Si": 0.0, "Hf": 0.06, "Na": 0.0, "Sn": 0.0}, "lowest_empty_state_shares": {"O": 0.6, "Si": 0.03, "Hf": 0.06, "Na": 0.01, "Sn": 0.3}, "threshold_shift_V": 0.279, "largest_force_left_eV_per_angstrom": 0.104, "dopants": {"Na": {"effective_coordination_number": 4.11, "oxygen_bond_angstrom": 2.514, "share_of_its_oxygens_on_Si": 0.5, "share_of_its_oxygens_on_Hf": 0.62}, "Sn": {"effective_coordination_number": 5.21, "oxygen_bond_angstrom": 2.031, "share_of_its_oxygens_on_Si": 0.35, "share_of_its_oxygens_on_Hf": 0.77}}, "Si_O_Si_bridges": 41, "oxygens_on_one_Si": 14, "O_O_bonds": 0}, "structure_from_the_learned_potentials": {"cell_angstrom": [10.5, 10.5, 29.0], "elements": "O O Si O O O O O O O Si O O O Si Si O O Si Si O O Si Si O O Si O Si Si O Si Si Si Si Si O Si Si O Si O Si O O O O O Si O O O O O O Si O O O O O O O Si O O Si O O O O O O Hf Hf Hf O O O Hf O O O O O Hf O O O Hf Hf Hf O O O Hf O O O O O Hf O O O O O O O Hf O O O O Hf O Hf O O Hf Hf O O O Hf O O O O O Hf O Hf Hf Hf Hf O Hf O O O Hf O Hf Na O Na O Sn Sn O O O O O O O O Sn O O Sn Sn O Sn", "tags": "101000101101001011110110100000111000111111111010111100001000001000010111221122212111221111121222212112122121221211111212211122222221111211122221111111111111111111111", "positions_angstrom": [[8.53, 8.619, 10.184], [10.096, 2.97, 6.179], [2.666, 7.486, 16.952], [10.276, 7.886, 8.302], [8.275, 9.634, 7.659], [0.673, 5.413, 7.42], [8.386, 5.366, 10.259], [6.567, 9.819, 5.514], [1.215, 6.253, 9.877], [9.936, 9.703, 12.09], [7.968, 6.648, 6.528], [6.065, 9.121, 14.51], [10.433, 0.871, 7.723], [6.603, 4.826, 8.52], [8.731, 6.534, 14.029], [10.237, 1.318, 6.169], [9.859, 2.115, 17.881], [8.337, 3.467, 12.855], [5.816, 9.21, 12.929], [2.144, 5.368, 10.927], [8.426, 7.992, 5.672], [3.73, 1.899, 11.151], [7.242, 3.111, 11.7], [3.906, 7.888, 8.078], [3.444, 6.322, 11.256], [9.047, 0.356, 5.544], [1.273, 0.52, 8.554], [5.052, 3.951, 6.698], [8.095, 9.594, 6.046], [8.754, 8.41, 8.61], [6.234, 4.286, 11.195], [4.622, 7.328, 10.853], [3.157, 2.62, 9.81], [2.573, 0.771, 6.014], [4.541, 2.48, 7.149], [5.128, 10.182, 6.179], [4.767, 9.86, 17.86], [0.694, 0.135, 11.614], [8.658, 8.776, 11.788], [8.802, 7.404, 12.665], [6.78, 5.333, 10.05], [5.076, 7.95, 12.278], [4.744, 1.501, 12.325], [2.789, 4.147, 10.068], [3.821, 0.548, 15.681], [2.347, 10.496, 7.45], [9.151, 7.291, 15.421], [4.578, 6.407, 7.929], [9.198, 3.956, 10.07], [10.448, 4.045, 11.011], [6.015, 6.7, 10.316], [8.173, 2.724, 10.439], [7.896, 7.128, 8.097], [5.435, 1.147, 6.861], [3.135, 2.264, 6.353], [9.962, 4.317, 7.141], [7.307, 9.516, 12.319], [4.354, 2.448, 8.756], [2.32, 7.533, 7.839], [6.473, 6.124, 6.171], [8.878, 5.3, 6.418], [1.109, 0.936, 5.334], [4.135, 8.327, 9.644], [0.96, 6.769, 8.314], [9.624, 3.639, 8.588], [4.681, 8.892, 7.064], [5.628, 5.337, 7.321], [1.87, 1.91, 9.162], [3.78, 10.468, 5.255], [7.357, 5.695, 14.213], [1.956, 10.244, 12.622], [0.957, 10.256, 10.0], [5.737, 5.762, 21.734], [6.991, 2.26, 23.316], [8.371, 3.845, 18.604], [5.556, 2.39, 19.581], [8.46, 5.764, 21.921], [5.737, 2.261, 21.734], [5.699, 0.511, 23.691], [3.204, 4.196, 17.893], [5.698, 7.517, 23.69], [9.84, 0.583, 20.034], [1.758, 4.106, 19.489], [8.744, 4.537, 16.673], [0.445, 4.013, 23.682], [9.576, 7.512, 22.209], [4.103, 7.706, 16.236], [9.7, 7.603, 20.124], [6.86, 3.92, 19.943], [2.897, 0.343, 17.579], [4.777, 2.41, 15.746], [6.994, 9.259, 23.316], [1.656, 7.03, 15.738], [3.212, 2.263, 21.93], [5.74, 9.257, 21.732], [9.574, 4.012, 22.208], [0.445, 0.512, 23.683], [4.834, 7.469, 20.059], [8.461, 9.261, 21.922], [1.818, 7.631, 20.069], [1.302, 0.536, 15.966], [4.324, 7.515, 22.22], [2.574, 6.193, 18.022], [8.141, 7.51, 23.739], [2.886, 4.012, 23.742], [4.479, 2.166, 17.798], [5.698, 4.015, 23.691], [4.348, 3.992, 20.038], [8.139, 4.012, 23.734], [1.736, 9.261, 23.316], [9.788, 3.871, 19.982], [0.444, 7.512, 23.683], [5.102, 4.935, 17.852], [9.551, 2.519, 14.841], [5.835, 5.689, 19.465], [6.65, 2.63, 15.297], [0.727, 2.245, 19.54], [0.488, 5.756, 21.726], [7.832, 5.851, 18.971], [1.738, 5.76, 23.314], [6.993, 5.762, 23.316], [4.801, 0.538, 20.135], [7.309, 1.984, 18.531], [7.563, 9.466, 19.38], [9.575, 0.513, 22.21], [3.209, 9.265, 21.93], [2.885, 0.513, 23.745], [3.21, 5.764, 21.928], [0.484, 2.26, 21.728], [8.141, 0.511, 23.737], [4.326, 0.513, 22.221], [9.871, 9.277, 18.052], [8.56, 7.677, 18.441], [0.746, 9.225, 19.603], [8.521, 0.351, 18.232], [4.326, 4.015, 22.219], [3.654, 3.947, 15.89], [0.185, 3.465, 12.881], [1.88, 0.427, 19.43], [0.486, 9.258, 21.728], [8.458, 2.261, 21.922], [1.738, 2.262, 23.314], [2.884, 7.512, 23.743], [0.936, 5.98, 19.63], [3.017, 5.561, 14.258], [10.254, 6.456, 18.016], [7.943, 0.523, 14.596], [1.543, 2.645, 14.296], [5.79, 8.83, 16.441], [0.567, 2.467, 16.179], [6.54, 7.649, 17.865], [4.813, 10.409, 12.523], [9.908, 5.27, 14.124], [1.091, 4.341, 16.606], [1.994, 2.269, 17.759], [6.293, 1.927, 12.217], [1.712, 4.866, 12.426], [4.101, 2.061, 13.708], [0.014, 5.926, 16.113], [0.349, 1.656, 11.998], [2.173, 8.89, 17.715], [5.597, 9.238, 19.616], [2.382, 0.825, 14.216], [7.44, 10.126, 16.702], [8.058, 3.916, 14.875]]}, "structure_after_r2SCAN": {"cell_angstrom": [10.5, 10.5, 29.0], "elements": "O O Si O O O O O O O Si O O O Si Si O O Si Si O O Si Si O O Si O Si Si O Si Si Si Si Si O Si Si O Si O Si O O O O O Si O O O O O O Si O O O O O O O Si O O Si O O O O O O Hf Hf Hf O O O Hf O O O O O Hf O O O Hf Hf Hf O O O Hf O O O O O Hf O O O O O O O Hf O O O O Hf O Hf O O Hf Hf O O O Hf O O O O O Hf O Hf Hf Hf Hf O Hf O O O Hf O Hf Na O Na O Sn Sn O O O O O O O O Sn O O Sn Sn O Sn", "tags": "101000101101001011110110100000111000111111111010111100001000001000010111221122212111221111121222212112122121221211111212211122222221111211122221111111111111111111111", "positions_angstrom": [[8.512, 8.664, 10.157], [10.096, 2.97, 6.179], [2.55, 7.728, 16.772], [10.276, 7.886, 8.302], [8.275, 9.634, 7.659], [0.673, 5.413, 7.42], [8.362, 5.382, 10.258], [6.567, 9.819, 5.514], [1.201, 6.279, 9.872], [9.83, 9.846, 12.065], [7.968, 6.648, 6.528], [6.123, 9.156, 14.396], [10.433, 0.871, 7.723], [6.603, 4.826, 8.52], [8.569, 6.689, 13.975], [10.237, 1.318, 6.169], [9.781, 2.353, 17.722], [8.25, 3.547, 12.773], [5.754, 9.295, 12.847], [2.133, 5.397, 10.903], [8.426, 7.992, 5.672], [3.63, 1.86, 11.088], [7.171, 3.137, 11.631], [3.906, 7.888, 8.078], [3.455, 6.328, 11.213], [9.047, 0.356, 5.544], [1.273, 0.52, 8.554], [5.052, 3.951, 6.698], [8.095, 9.594, 6.046], [8.754, 8.41, 8.61], [6.165, 4.315, 11.14], [4.612, 7.356, 10.823], [3.118, 2.638, 9.763], [2.573, 0.771, 6.014], [4.541, 2.48, 7.149], [5.128, 10.182, 6.179], [4.662, 10.084, 17.701], [0.639, 0.212, 11.604], [8.566, 8.917, 11.738], [8.649, 7.567, 12.63], [6.76, 5.371, 10.035], [5.017, 8.018, 12.237], [4.671, 1.555, 12.258], [2.764, 4.161, 10.056], [3.762, 0.703, 15.557], [2.347, 10.496, 7.45], [8.968, 7.442, 15.377], [4.578, 6.407, 7.929], [9.162, 3.967, 10.052], [10.424, 4.076, 10.972], [6.021, 6.752, 10.306], [8.121, 2.743, 10.391], [7.896, 7.128, 8.097], [5.435, 1.147, 6.861], [3.135, 2.264, 6.353], [9.962, 4.317, 7.141], [7.187, 9.669, 12.152], [4.354, 2.448, 8.756], [2.32, 7.533, 7.839], [6.473, 6.124, 6.171], [8.878, 5.3, 6.418], [1.109, 0.936, 5.334], [4.128, 8.361, 9.627], [0.96, 6.769, 8.314], [9.624, 3.639, 8.588], [4.681, 8.892, 7.064], [5.628, 5.337, 7.321], [1.837, 1.948, 9.098], [3.78, 10.468, 5.255], [7.223, 5.807, 14.116], [1.861, 10.287, 12.641], [0.951, 10.296, 10.011], [5.601, 6.028, 21.53], [6.856, 2.526, 23.112], [8.26, 4.094, 18.446], [5.454, 2.656, 19.398], [8.324, 6.03, 21.717], [5.601, 2.527, 21.53], [5.564, 0.777, 23.487], [3.116, 4.444, 17.71], [5.562, 7.783, 23.486], [9.704, 0.835, 19.845], [1.645, 4.349, 19.306], [8.675, 4.713, 16.518], [0.309, 4.279, 23.478], [9.44, 7.778, 22.005], [3.981, 7.945, 16.036], [9.56, 7.866, 19.901], [6.736, 4.205, 19.757], [2.815, 0.565, 17.472], [4.698, 2.606, 15.59], [6.858, 9.525, 23.112], [1.536, 7.284, 15.556], [3.076, 2.529, 21.726], [5.604, 9.524, 21.528], [9.438, 4.278, 22.004], [0.31, 0.778, 23.479], [4.705, 7.739, 19.867], [8.326, 9.528, 21.718], [1.686, 7.873, 19.89], [1.236, 0.728, 15.881], [4.188, 7.781, 22.016], [2.469, 6.436, 17.828], [8.005, 7.777, 23.535], [2.75, 4.279, 23.538], [4.413, 2.391, 17.615], [5.562, 4.281, 23.487], [4.222, 4.241, 19.818], [8.003, 4.278, 23.53], [1.6, 9.527, 23.112], [9.68, 4.141, 19.802], [0.308, 7.778, 23.479], [5.001, 5.22, 17.656], [9.52, 2.701, 14.715], [5.742, 5.984, 19.252], [6.584, 2.761, 15.171], [0.633, 2.497, 19.375], [0.352, 6.022, 21.522], [7.74, 6.096, 18.744], [1.602, 6.026, 23.11], [6.857, 6.028, 23.111], [4.662, 0.796, 19.926], [7.214, 2.224, 18.396], [7.461, 9.71, 19.198], [9.439, 0.779, 22.006], [3.073, 9.531, 21.726], [2.749, 0.779, 23.541], [3.074, 6.03, 21.724], [0.348, 2.526, 21.524], [8.005, 0.777, 23.533], [4.19, 0.779, 22.017], [9.765, 9.528, 17.845], [8.461, 7.922, 18.181], [0.615, 9.456, 19.416], [8.42, 0.6, 18.066], [4.19, 4.281, 22.015], [3.603, 4.156, 15.714], [0.138, 3.57, 12.846], [1.745, 0.668, 19.274], [0.35, 9.524, 21.524], [8.322, 2.528, 21.718], [1.602, 2.528, 23.11], [2.748, 7.779, 23.539], [0.819, 6.216, 19.451], [3.044, 5.84, 14.126], [10.164, 6.681, 17.83], [7.888, 0.661, 14.435], [1.523, 2.79, 14.214], [5.66, 9.052, 16.297], [0.516, 2.665, 16.064], [6.401, 7.882, 17.732], [4.698, 10.476, 12.557], [9.788, 5.467, 14.011], [1.039, 4.556, 16.42], [1.937, 2.508, 17.613], [6.226, 1.941, 12.121], [1.67, 4.958, 12.404], [4.028, 2.216, 13.587], [-0.048, 6.126, 15.95], [0.336, 1.741, 11.98], [2.074, 9.12, 17.55], [5.503, 9.497, 19.44], [2.314, 0.966, 14.139], [7.331, 10.321, 16.556], [7.982, 4.053, 14.759]]}, "run_times": ["melt and quench of 2 cells with the learned potential PET-MAD, 64 runs (165 atoms): 2,116 to 9,102 s each on 4 vCPUs (AMD EPYC, Intel Xeon).", "r²SCAN relaxation, 128 runs (165 atoms): 138 to 1,027 s each on 16 vCPUs (AMD EPYC, Intel Xeon).", "HSE06 single point, 4 runs (165 atoms): 750 to 912 s each on 16 vCPUs (Intel Xeon)."]}